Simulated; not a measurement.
{"formula": "TiMo4", "space_group": "R-3m", "property": "phonon-limited electrical resistivity", "method": {"name": "Harmonic phonons and their coupling to the electrons by linear response in r²SCAN, without spin–orbit coupling, and then the Boltzmann equation, whose result our own script scales to the converged plasma energy", "program": "dft", "known_error": "In our tests it gave 0.35 to 1.6 times the measured resistivities of 37 compounds, and typically 0.85 times."}, "notes": ["Its metals are perfectly ordered here, and a real alloy of them may not be. The resistivity is the ordered model's. Scattering by disorder is left out, and can far outweigh the phonons', so the disordered alloy's may be many times higher.", "The mesh of phonons stands for a supercell 11 Å wide. The electrons' smearing of 0.4 eV, with which the phonons were calculated, can hide a weak charge-density wave. For the sums over the Fermi surface, the phonons and their coupling were interpolated onto a much denser mesh.", "The resistivity that is given without an axis is the inverse of the conductivity's mean over directions, the mean free path is a mean too, and the plasma energy a root mean square.", "In our tests on 20 superconductors, λ in r²SCAN was typically 1.5 times the value inferred from experiment."], "caution": "Some of these results are doubtful; see the notes after them.", "structure": {"cell": {"a": 4.44, "c": 13.709}, "sites": [["Ti", "3a", 0, 0, 0], ["Mo", "6c", 0, 0, 0.2041], ["Mo", "6c", 0, 0, 0.4018]], "relaxed_in": "r²SCAN", "starting_structure": "a calculated one from the Open Quantum Materials Database"}, "values": {"resistivity_300K_microohm_cm": 7.6, "resistivity_by_axis_300K_microohm_cm": {"a": 6.7, "c": 10}, "resistivity_rise_300K_percent_per_K": 0.39, "resistivity_77K_microohm_cm": 0.79, "resistivity_of_8nm_wire_along_best_of_three_axes_300K_microohm_cm": 17, "current_weighted_mean_free_path_300K_nm": 15, "drude_lifetime_300K_fs": 20, "electronic_thermal_conductivity_by_wiedemann_franz_300K_W_per_m_K": 97, "plasma_energy_eV": 5.7, "plasma_energy_by_axis_eV": {"a": 6.1, "c": 4.9}, "root_mean_square_fermi_speed_1e6_m_per_s": 0.66, "states_of_both_spins_at_fermi_level_per_eV_per_atom": 0.45, "electron_phonon_coupling_lambda": 0.23, "transport_electron_phonon_coupling": 0.23, "phonon_energy_below_which_half_of_the_transport_coupling_lies_meV": 25, "phonon_energy_below_which_half_of_the_resistivity_at_77K_lies_meV": 23}, "ground_state": {"method": "r²SCAN", "program": "dft", "energy_above_hull_meV_per_atom": 0, "magnetic_order": "none"}, "notes_on_the_results": {"notes": ["In μΩ cm, the resistivity is 1207 times the transport coupling, λ_tr, over the square of the plasma energy in eV, times 0.92 for how fully 300 K excites the phonons, and times 0.99 for the rest: the current favours the states that scatter least, and the bands change within kT of the Fermi level. The rise with temperature and the value at 77 K are by Ziman's formula, which at 77 K lay 10 to 80% above the full Boltzmann equation in our tests.", "The wire is a square one along a, the best of three directions at right angles, whose walls scatter every electron diffusely. Wires in other directions may differ: in our two tests on cubic metals, they gave up to 7% more in NiAl, and about twice as much in ReO₃.", "The mean free path isn't scaled to the converged plasma energy, and its convergence with the mesh for the Fermi surface wasn't checked. With an eighth of the points on the mesh for the Fermi surface, the resistivity comes out within 1%, and the wire's differs by under 1%. The full mesh's density of states is within 3% of the converged one. The phonons' own mesh wasn't refined. At q = (0, 0, 1.5) and q = (0.5, 0, 0.5) in the reciprocal axes of the cell that is given, where a distortion would double the primitive cell, the phonons are merely interpolated, so an instability there could be missed."]}, "run_times": {"this_property": ["r²SCAN single point, 2 runs (5 atoms): 3 s (100 k-points) and 7 s (11×11×11 k-mesh) on 4 vCPUs (Intel Xeon).", "r²SCAN relaxation (5 atoms, 675 k-points, 3 steps): 3 s on one H100 GPU.", "r²SCAN DFPT electron–phonon coupling with its ground state, Boltzmann resistivity and Eliashberg equations (5 atoms, 432 k-points, 16-point q-mesh, 8,192-point fine k- and q-mesh): 11 min on 16 vCPUs (AMD EPYC).", "Together these used 2.9 vCPU-hours and 3 s of an H100."]}}